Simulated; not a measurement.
{"formula": "NaCl", "space_group": "Fm-3m", "property": "the gap, split-off energies, and Rashba and valley splittings of an insulator", "method": {"name": "a study of the band edges with spin–orbit coupling, starting from the crystal as relaxed in r²SCAN", "program": "dft", "settings": {"functional": "r2SCAN"}, "run_in": "r²SCAN with spin–orbit coupling", "as_run": ["The DFT code calculated the crystal again in r²SCAN with spin–orbit coupling, self-consistently and with no atom moved."], "in_general": "The DFT code finds the band edges self-consistently with spin–orbit coupling, on the ground state's structure. A Rashba or other linear coefficient is half the slope at which the spins' branches part, from where time reversal joins them. In r²SCAN, split-off energies lie typically 5% under the measurements in Carrier and Wei (arXiv:cond-mat/0403409). One giant Rashba splitting matches Sakano's photoemission (arXiv:1205.3005). The gaps are too narrow. The DFT code gives the levels and spins. Our own scripts take their differences and slopes, and take the crystal field out of a split-off energy by Hopfield's model."}, "notes": ["The DFT code calculated the crystal again in r²SCAN with spin–orbit coupling, self-consistently and with no atom moved.", "The crystal has an inversion, which with time reversal keeps every level twofold, so no band's spins are split."], "structure": {"cell": {"a": 5.606}, "sites": [["Na", "4a", 0, 0, 0], ["Cl", "4b", 0.5, 0.5, 0.5]], "relaxed_in": "r²SCAN", "starting_structure": "a measured one from the Crystallography Open Database"}, "values": {"band_gap_with_spin–orbit_coupling_in_r²SCAN_in_eV": 5.93, "split-off_energy_of_the_valence_edge_in_r²SCAN_in_eV": 0.125, "spin_splitting_at_the_valence_edge_in_r²SCAN_in_meV": 0, "linear_coefficient_of_the_valence_edge's_spin_splitting_in_r²SCAN_in_eV_Å": 0, "share_of_Rashba's_pattern_in_the_valence_edge's_spins_in_r²SCAN_in_%": 0, "share_of_the_valence_edge's_spins_on_one_axis_in_r²SCAN_in_%": null, "overall_share_of_the_valence_edge's_spins_on_one_axis_in_r²SCAN_in_%": null, "split-off_energy_of_the_conduction_edge_in_r²SCAN_in_eV": null, "spin_splitting_at_the_conduction_edge_in_r²SCAN_in_meV": 0, "linear_coefficient_of_the_conduction_edge's_spin_splitting_in_r²SCAN_in_eV_Å": 0, "share_of_Rashba's_pattern_in_the_conduction_edge's_spins_in_r²SCAN_in_%": 0, "share_of_the_conduction_edge's_spins_on_one_axis_in_r²SCAN_in_%": null, "overall_share_of_the_conduction_edge's_spins_on_one_axis_in_r²SCAN_in_%": null, "valley_splitting_of_the_valence_edge_in_r²SCAN_in_meV": 0}, "notes_on_the_results": {"notes": ["Band gap with the coupling: 5.93 eV, direct, at Γ, against 5.97 eV without it.", "Without the coupling, the valence edge at Γ is a threefold level. With it, the edge there is fourfold, counting spins, and a twofold level lies 125 meV lower, which is the split-off energy.", "Without the coupling, the conduction edge isn't a threefold level that lies clear of the other bands, so it gets no split-off energy."]}, "run_times": {"this_calculation": ["r²SCAN+SOC single point with band energies (2 atoms, 6×6×6 k-mesh, with a search for the band edges over many further k-points): 8 s on 4 vCPUs (Intel Xeon)."]}}